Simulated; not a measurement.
{"formula": "Sc", "space_group": "P6_3/mmc", "property": "the elastic constants, and the bulk, shear and Young's moduli", "method": {"name": "small strains, starting from the crystal as relaxed in revTPSS", "program": "VASP 6.6.1", "run_in": "revTPSS", "as_run": ["VASP strained the relaxed crystal, in revTPSS."], "in_general": "The cell is strained slightly along each independent direction, its atoms are relaxed, and the elastic constants are read from the stresses, in the ground state's own method and magnetic order. The moduli are Hill's means for a dense polycrystal at 0 K. They say how a perfect crystal gives at first, and nothing of when it yields or breaks. Our DFT code, VASP or ABINIT gives the forces and stresses, and our own scripts fit the constants to them. Outside our DFT code they also relax the atoms, and they correct VASP's stress for its cutoff."}, "notes": ["VASP strained the relaxed crystal, in revTPSS."], "values": {"bulk_modulus_in_GPa": 57, "shear_modulus_in_GPa": 34, "Young's_modulus_in_GPa": 85}, "structure": {"cell": {"a": 3.297, "c": 5.134}, "sites": [["Sc", "2c", "1/3", "2/3", 0.25]], "relaxed_in": "revTPSS", "starting_structure": "a measured one from the Crystallography Open Database"}, "notes_on_the_results": {"notes": ["Elastic constants in GPa (atoms relaxed under strains of about 2%, x along a and y in the plane of a and b): C₁₁ = 107, C₁₂ = 40.5, C₁₃ = 28.5, C₃₃ = 107, C₄₄ = 31.3.", "A polycrystal, by Hill's mean: bulk modulus 57.1 GPa, shear modulus 33.8 GPa, Young's modulus 84.6 GPa, Poisson's ratio 0.25."]}, "run_times": {"this_calculation": ["The learned potential PET-OMat, finite-difference Hessian to precondition DFT's relaxation, 4 runs (2 atoms): 1 to 10 s each on 4 vCPUs (Intel Xeon), summing to 21 s.", "VASP, revTPSS relaxation in a fixed cell for the elastic constants, 2 runs (2 atoms, 10,000 k-points, 1 step): 77 to 98 s each on 16 vCPUs (AMD EPYC).", "VASP, revTPSS relaxation in a fixed cell for the elastic constants, 2 runs (2 atoms, 10,000 k-points, 3 steps): 9.3 to 11 min each on 32 vCPUs.", "Together these used 12 vCPU-hours."]}}